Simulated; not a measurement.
{"material": "amorphous La₆₀Ga₄₀ oxide", "nominal_atomic_percent": {"Ga": 16.0, "La": 24.0, "O": 60.0}, "how_its_cells_were_made": "The learned potential PET-MAD-S 1.6 cooled 6 melts of about 100 atoms (starting temperature 3300 to 3900 K) at 72 to 85 K/ps, with its pressure corrected to DFT's, to 45% of their starting temperature, and then to 300 K in a few ps. VASP, in r²SCAN+rVV10 without spin, then relaxed each glass's atoms and volume at 0 K. Springs kept the hot anions from pairing. So fast a quench leaves more disorder than a real glass has, and the composition may really crystallise or unmix.", "cell": "Number 4 of 6. One cell's values scatter about the glass's.", "atoms_in_the_cell": {"Ga": 16, "La": 24, "O": 60}, "structure": {"method": "A learned potential's quench, last relaxed in r²SCAN+rVV10 by our DFT code.", "cubic_cell_side_angstrom": 11.472, "positions_angstrom": {"Ga": [[8.65, 1.21, 10.17], [1.58, 3.42, 10.08], [1.55, 1.28, 3.75], [3.25, 5.43, 8.4], [4.26, 5.89, 3.37], [4.34, 3.02, 2.16], [10.36, 0.92, 1.72], [0.22, 0.67, 9.36], [7.22, 10.14, 11.06], [3.34, 8.99, 10.75], [0.26, 7.62, 5.64], [7.82, 0.34, 5.66], [8.57, 5.66, 8.46], [11.09, 10.3, 5.16], [8.5, 7.44, 11.11], [1.0, 3.54, 1.83]], "La": [[2.4, 6.35, 0.62], [11.36, 9.37, 11.39], [5.27, 8.6, 1.86], [9.55, 3.26, 4.09], [7.18, 5.52, 2.2], [0.04, 6.66, 9.1], [1.99, 9.34, 3.12], [2.94, 0.65, 0.3], [1.48, 4.77, 5.36], [2.49, 1.86, 7.29], [9.72, 2.84, 7.61], [10.71, 6.71, 2.63], [5.82, 3.23, 10.36], [5.73, 7.19, 9.11], [9.48, 4.12, 11.3], [1.94, 9.31, 7.84], [8.69, 9.83, 3.15], [4.49, 0.19, 4.64], [9.28, 9.63, 8.01], [5.95, 3.56, 5.78], [5.36, 11.14, 8.3], [6.98, 1.34, 1.88], [8.15, 6.65, 5.54], [4.43, 7.93, 5.63]], "O": [[4.36, 7.5, 11.2], [3.99, 5.23, 5.02], [4.98, 1.92, 0.74], [6.18, 9.39, 9.77], [1.03, 11.3, 4.75], [1.09, 5.04, 2.83], [2.63, 4.12, 7.3], [7.85, 4.69, 7.11], [6.41, 7.57, 6.81], [2.62, 2.79, 1.6], [8.11, 2.14, 5.8], [0.16, 2.03, 2.63], [7.18, 7.5, 0.87], [7.39, 11.04, 7.27], [11.06, 3.28, 5.81], [0.49, 3.87, 0.1], [10.17, 6.8, 11.44], [7.21, 3.6, 0.71], [8.09, 2.84, 9.52], [2.8, 0.31, 2.8], [4.35, 9.54, 3.83], [11.2, 9.09, 9.15], [4.66, 4.82, 1.89], [7.55, 4.62, 4.34], [9.33, 10.71, 5.37], [9.85, 0.49, 8.97], [6.81, 11.31, 4.18], [10.72, 6.2, 4.95], [4.89, 1.63, 6.78], [9.53, 1.68, 0.27], [3.3, 7.22, 2.56], [11.23, 9.16, 6.59], [7.03, 0.48, 10.56], [4.0, 10.2, 6.68], [10.1, 4.75, 9.01], [11.07, 8.86, 3.96], [0.39, 2.51, 8.97], [0.93, 6.56, 7.08], [3.64, 7.2, 7.94], [2.03, 8.13, 5.2], [8.57, 7.55, 3.38], [0.89, 7.92, 1.49], [9.02, 1.24, 2.98], [2.01, 5.21, 9.81], [8.82, 9.25, 10.65], [9.23, 7.25, 7.82], [6.96, 10.4, 1.4], [3.05, 2.3, 9.9], [3.29, 9.82, 0.93], [2.35, 2.4, 4.94], [7.72, 6.04, 10.05], [1.14, 0.03, 7.93], [5.8, 6.94, 3.64], [5.37, 2.37, 3.54], [10.49, 10.6, 1.8], [0.71, 0.18, 11.05], [1.79, 8.05, 10.33], [4.92, 4.89, 9.08], [3.43, 10.4, 9.6], [9.51, 4.68, 2.13]]}}, "density": {"method": "The volume that VASP's r²SCAN+rVV10 gave after the learned potential's quench.", "known_error": "It was 4% from the measured density (root mean square) in 45 oxide glasses and dense films.", "g_per_cm3": 5.95}, "thermal_conductivity": {"method": "Calculated by the harmonic theory of Allen and Feldman, in r²SCAN+rVV10 without spin, by our plane-wave PAW DFT code. That relaxed the cell's atoms again at its volume, to 0.003 eV/Å, and found its force constants by perturbation theory, at 500 eV and Γ. They were interpolated to 4×4×4 wavevectors, with the long-ranged forces of the Born charges. A mode's diffusivity sums its couplings to the others by the heat flux, and we gave that sum's delta function a Gaussian's standard deviation of 0.85 meV, which is four spacings of the lower half of the modes. The modes have Bose–Einstein statistics, and the structure is frozen at every temperature. Anharmonicity, the long free paths of sound waves, any electrons' heat and a film's interfaces are left out.", "known_error": "It usually reads low, and it failed its check on films. For about 55 bulk oxide glasses at room temperature, it gave a median 0.8 of the measured value, and 0.65 to 1.1 for eight in ten. About a quarter of those were measured as diffusivities, which we multiplied by our own heat capacities. For 19 oxide and nitride films the median was 0.8 too, but that range was 0.5 to 1.6, and it predicted the changes between one laboratory's films no better than assuming none. In–Zn and In–Ga–Zn oxides read 0.45 to 0.75, and no oxide of Hf or Zr could be checked. Other temperatures are nearly unchecked, and the cold values can be much lower still, as Si₃N₄'s was at 100 K.", "at_300_k_w_per_m_k": 0.702, "along_x_y_and_z_at_300_k_w_per_m_k": [0.691, 0.704, 0.711], "by_temperature_w_per_m_k": {"100 K": 0.419, "150 K": 0.539, "200 K": 0.617, "250 K": 0.668, "300 K": 0.702, "400 K": 0.743, "500 K": 0.765, "600 K": 0.777}}, "dielectric_response": {"method": "Perturbation theory in r²SCAN+rVV10 by our DFT code, on a shifted 2×2×2 mesh, with the ions' part from the harmonic modes at Γ. One soft mode can dominate that part in a cell.", "known_error": "These weren't themselves checked against measurements. In 356 oxide cells both constants were a median 2% above those of a method in VASP, whose static constant erred by about 25% against measured oxides. That one was 1.6 to 1.8 times too high for five of nine films with much La or Zr, and only 0.4 to 0.6 of the four highest measured constants, those of Nb₂O₅, SrTa₂O₆, LaLuO₃ and a bismuth borate.", "electronic_dielectric_constant": 4.0, "static_dielectric_constant": 20.8, "mean_born_charges_e": {"Ga": 2.75, "La": 4.08, "O": -2.37}}, "run_times": ["r²SCAN+rVV10 relaxation, perturbation theory with a field and Allen–Feldman sums in our DFT code (100 atoms): 787 s on 16 vCPUs (AMD EPYC)."]}